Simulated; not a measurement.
{"formula": "Hf2PdZn3", "space_group": "Fmmm", "property": "orbital make-up of the electronic states", "method": {"name": "r²SCAN, with Löwdin's projections of the states", "program": "our DFT code", "known_error": "In our tests on 61 crystals, our DFT code and VASP agreed within 0.05 eV on a centre and 1 point on a share nine times in ten, but another choice of orbitals often changes a share by 10 to 60% of itself, and typically moves a centre by 0.1 eV, or by 0.3 for an early metal's d and 0.7 for a metal's p."}, "notes": ["Our DFT code projects the states on free atoms' orbitals, made orthogonal by Löwdin's method, and our own script averages over energy, so counts and shares are approximate.", "A shell's centre is the mean energy of the middle 80% of its filled states, over all its element's atoms, and its marks are the means around their 10% and 90% points. Its count includes its share of the bonds, so a formally empty shell has one too.", "In our tests against measurement (in arXiv:1505.05245 and arXiv:2007.11150), r²SCAN put the d states of Zn and Cd 1.6 to 3.2 eV too high.", "Energies are from the Fermi level, and states are counted down to −12 eV, or −17 for Hf 5d and Zn 3d. A shell may have gaps between its marks, so its centre is a mean and needn't be a level. Weight in a distant band can pull a mark far out, and the centre too.", "Densities of states are of both spins, and are converged to about 5%, except beside narrow peaks and in dips. Those at the Fermi level are averaged over about 0.1 eV, so beside a steep edge they take in its tail.", "The rest of the states lies in shells that aren't named, such as most elements' outer s, or in no orbital, as between the atoms. Most metals' empty p shells aren't projected on, so their neighbours' counts and shares take in part of that weight.", "These states are calculated without spin–orbit coupling, which would split Hf 5d."], "values": {"filled_shells": {"Hf 5d": {"electrons_per_atom": 3.4, "centre_eV": -2.29, "lower_mark_eV": -6.0, "upper_mark_eV": -0.3}, "Pd 4d": {"electrons_per_atom": 9.3, "centre_eV": -3.67, "lower_mark_eV": -5.0, "upper_mark_eV": -2.4}, "Zn 3d": {"electrons_per_atom": 9.9, "centre_eV": -7.45, "lower_mark_eV": -7.9, "upper_mark_eV": -7.0}}, "states_at_the_fermi_level_per_eV_per_atom": 0.73, "mean_states_per_eV_per_atom_in_ranges_from_the_fermi_level": {"−1.5 to 0 eV": 0.57, "−0.3 to 0 eV": 0.64, "0 to 0.3 eV": 0.69, "0 to 1.5 eV": 0.46}, "shares_at_the_fermi_level_percent": {"Hf 5d": 63, "Pd 4d": 7, "Zn 3d": 1, "the rest": 30}, "states_at_the_fermi_level_per_eV_per_atom_of_its_element": {"Hf 5d": 1.37, "Pd 4d": 0.29, "Zn 3d": 0.02}}, "structure": {"cell": {"a": 6.004, "b": 8.737, "c": 15.154}, "sites": [["Hf", "8f", 0.25, 0.25, 0.25], ["Hf", "8g", 0.2457, 0, 0], ["Pd", "8i", 0, 0, 0.1672], ["Zn", "8i", 0, 0, 0.3361], ["Zn", "16m", 0, 0.2472, 0.4181]], "relaxed_in": "r²SCAN", "starting_structure": "a calculated one from the Alexandria database"}, "ground_state": {"method": "r²SCAN", "program": "our DFT code", "energy_above_hull_meV_per_atom": 54, "magnetic_order": "none"}, "notes_on_the_results": {"notes": ["Within 1.5 eV of the Fermi level the density of states, per eV and atom and averaged over about 0.1 eV, is highest (0.74) at +0.05 eV. It stays above half of that from −1.98 to +0.88 eV, which reaches beyond those 1.5 eV. Within 1.5 eV of the Fermi level it is lowest (0.19) at +1.25 eV."]}, "run_times": {"this_property": ["Our DFT code, r²SCAN single point with density of states (12 atoms, 8×8×8 k-mesh, 14×14×14 k-mesh for the density of states): 1.9 min on 16 vCPUs (Intel Xeon)."]}}